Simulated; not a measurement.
{"formula": "NaEuBO3", "space_group": "C2/m", "property": "electric field gradients and quadrupole couplings", "method": {"name": "r²SCAN", "program": "dft", "known_error": "In our tests on 74 crystals, none a known magnet or with a U, 83 quadrupole couplings lay typically 10% from the measured ones, but small ones can be far off, and in four salts with nearly degenerate d orbitals Fe's Mössbauer splittings were mostly 1.6 to 3 times too large."}, "notes": ["The gradients are for atoms at rest. Vzz is the tensor's principal value of largest size. A coupling is the size of eQVzz/h, for the isotope's tabulated quadrupole moment Q (Stone, IAEA, INDC(NDS)-0833, 2021). A site's number counts its element's sites in the structure's order.", "Spin–orbit coupling is left out, which can move the gradients at and beside Eu. In our tests it moved some heavy elements' by next to nothing, and Bi's in Bi₂Se₃ by over half.", "We haven't compared a gradient at Eu with measurement, so the known error doesn't cover it.", "The gradients are those of the magnetic state, whose order, uneven filling of the orbitals or slight distortion can give a site a gradient or an asymmetry that the structure's symmetry forbids. Where it makes a site's atoms differ, the largest is given. An NQR line leaves out the hyperfine field of that order, which would split it.", "The remaining notes are on the crystal's structure and ground state.", "r²SCAN can make the volume of a compound of divalent Eu 5% too small.", "r²SCAN puts europium's filled 4f states too high, so the real gap may be much wider than r²SCAN's.", "r²SCAN can choose the wrong magnetic order, or give one to a crystal that really has none."], "caution": "The crystal's structure or ground state is in some doubt; see the notes after the results.", "structure": {"cell": {"a": 9.151, "b": 5.399, "c": 6.003, "beta": 102.47}, "sites": [["Na", "2a", 0, 0, 0], ["Na", "2c", 0, 0, 0.5], ["Eu", "4i", 0.3311, 0, 0.2661], ["B", "4i", 0.3348, 0, 0.7502], ["O", "4i", 0.2096, 0, 0.8438], ["O", "8j", 0.1027, 0.2811, 0.3028]], "relaxed_in": "r²SCAN", "starting_structure": "a calculated one from the Open Quantum Materials Database"}, "values": {"sites": {"Na1": {"Vzz_1e21_V_per_m2": -0.76, "asymmetry": 0.12, "isotope": "23Na", "quadrupole_coupling_size_MHz": 1.9, "highest_NQR_line_MHz": 0.952}, "Na2": {"Vzz_1e21_V_per_m2": 1.52, "asymmetry": 0.43, "isotope": "23Na", "quadrupole_coupling_size_MHz": 3.83, "highest_NQR_line_MHz": 1.98}, "Eu": {"Vzz_1e21_V_per_m2": 6.98, "asymmetry": 0.73, "isotope": "151Eu", "quadrupole_coupling_size_MHz": 152, "highest_NQR_line_MHz": 42.2}, "B": {"Vzz_1e21_V_per_m2": 2.61, "asymmetry": 0.01, "Vzz_axis": "at 89° to its shortest bond (to O)", "isotope": "11B", "quadrupole_coupling_size_MHz": 2.56, "highest_NQR_line_MHz": 1.28}, "O1": {"Vzz_1e21_V_per_m2": -5.18, "asymmetry": 0.71, "isotope": "17O", "quadrupole_coupling_size_MHz": 3.21, "highest_NQR_line_MHz": 0.89}, "O2": {"Vzz_1e21_V_per_m2": -5.43, "asymmetry": 0.4, "isotope": "17O", "quadrupole_coupling_size_MHz": 3.36, "highest_NQR_line_MHz": 0.979}}}, "ground_state": {"method": "r²SCAN", "program": "dft", "energy_above_hull_meV_per_atom": 0, "magnetic_order": "ferromagnetic", "kind_of_order_is_decided_in_this_method": false}, "notes_on_the_results": {"notes": ["By Löwdin's projections, B's p orbital along the axis of Vzz holds 0.59 electrons, and the two across it 0.65 each on average. These counts move charge from anions to cations, so they compare only between sites with like neighbours, and to about 0.03 electron. In our tests an imbalance of under 0.2 electron followed the gradient poorly.", "The remaining notes are on the crystal's structure and ground state.", "Going by its formulas, the lowest mixture of competing phases holds more trivalent Eu than the crystal does. r²SCAN binds that ion too weakly, and so puts the crystal too low against that mixture.", "The magnetic order is undecided, since the lowest states are too close to rank with confidence.", "The gap depends on the order: in r²SCAN and on the same k-points, another state, with opposed spins and no net moment, has a gap that is 0.17 eV wider."]}, "run_times": {"this_property": ["r²SCAN single point with electric field gradients (12 atoms, 360 k-points, spin-polarised): 17 s on 16 vCPUs (AMD EPYC).", "r²SCAN single point (12 atoms, 360 k-points, spin-polarised): 39 s on 16 vCPUs (Intel Xeon).", "Together these used 15 vCPU-minutes."]}}